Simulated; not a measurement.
{"formula": "In2ZrI4Cl2", "space_group": "C2/m", "property": "Bader charges", "method": {"name": "r²SCAN+rVV10, with Bader's analysis of the density", "program": "our DFT code", "known_error": "In our tests on over 100 crystals, our DFT code's and VASP's mean charges of an element differed by 0.01 e in the median, and by about 0.3 e at most, in perchlorates, where our DFT code's match a calculation with all the electrons."}, "notes": ["A Bader charge is not an oxidation state: in a salt it's usually smaller, and in an alloy it also counts how the atoms share the space.", "Our own script averages the atoms' charges, and gives any maximum of the density on a bond between two like atoms of a non-metal or metalloid to those atoms.", "The values leave out spin–orbit coupling.", "The remaining notes are on the crystal's structure and ground state.", "The gap of a halide in r²SCAN+rVV10 is typically 25 to 35% too narrow, by our tests."], "caution": "The crystal's structure or ground state is in some doubt; see the notes after the results.", "values": {"mean_charges_e": {"In": 0.71, "Zr": 2.18, "I": -0.56, "Cl": -0.69}, "mean_basin_volumes_Å3": {"In": 32.8, "Zr": 13.2, "I": 43.7, "Cl": 30.3}}, "structure": {"cell": {"a": 12.522, "b": 8.043, "c": 6.285, "beta": 96.97}, "sites": [["In", "4i", 0.3274, 0, 0.7689], ["Zr", "2a", 0, 0, 0], ["I", "8j", 0.1085, 0.2542, 0.784], ["Cl", "4i", 0.1464, 0, 0.2891]], "relaxed_in": "r²SCAN+rVV10", "starting_structure": "a calculated one from the Alexandria database"}, "ground_state": {"method": "r²SCAN+rVV10", "program": "our DFT code", "energy_above_hull_meV_per_atom": 28, "magnetic_order": "none"}, "notes_on_the_results": {"notes": ["The remaining notes are on the crystal's structure and ground state.", "The crystal's relaxation moved far from the starting structure."]}, "run_times": {"this_property": ["Our DFT code, r²SCAN+rVV10 single point with Bader charges (9 atoms, 126 k-points): 42 s on 4 vCPUs (Intel Xeon)."]}}